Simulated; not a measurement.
{"formula": "Ba5Ca3", "space_group": "P4/mmm", "property": "a calculation that gave no result", "of": {"calculation": "small strains"}, "method": {"name": "small strains, for the crystal as relaxed in r²SCAN", "program": "The DFT code for the ground state"}, "caution": "The crystal's structure or ground state is in some doubt; see the notes after the results.", "structure": {"cell": {"a": 4.813, "c": 20.034}, "sites": [["Ba", "1a", 0, 0, 0], ["Ba", "2g", 0, 0, 0.2367], ["Ba", "2h", 0.5, 0.5, 0.3815], ["Ca", "1b", 0, 0, 0.5], ["Ca", "2h", 0.5, 0.5, 0.1186]], "relaxed_in": "r²SCAN", "starting_structure": "a calculated one from the Alexandria database"}, "ground_state": {"method": "r²SCAN", "program": "dft", "energy_above_hull_meV_per_atom": 13, "magnetic_order": "ferromagnetic", "kind_of_order_is_decided_in_this_method": false}, "notes_on_the_results": {"notes": ["A strained cell's electrons did not reach self-consistency.", "The remaining notes are on the crystal's structure and ground state.", "The magnetic order is undecided, since no order with opposed spins was tried. DFT often gives a metal weak moments that the real one lacks, so this one's may not be real."]}, "run_times": {"this_calculation": ["r²SCAN relaxation in a fixed cell for the elastic constants, with its SCF unconverged, 4 runs (8 atoms, 784 k-points, spin-polarised): 7.6 to 32 min each on 16 vCPUs, summing to 62 min."]}}